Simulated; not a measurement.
{"formula": "RbPbCo2Br8", "space_group": "R-3", "property": "orbital make-up of the electronic states", "method": {"name": "r²SCAN+U+rVV10 (U = 2.3 eV on Co), with Löwdin's projections of the states", "program": "our DFT code", "known_error": "In our tests on eleven compounds of Cr to Ni, VASP's U, which acts on other orbitals than our DFT code's, gave the d states 1 to 9 points more of the valence edge, in one made the lowest empty state another band's, and moved the d states' centre up by up to 0.4 eV and the anion's p down by up to 0.6 in the five where those were compared, while another choice of orbitals often changes a share by 10 to 60% of itself."}, "notes": ["Our DFT code projects the states on free atoms' orbitals, made orthogonal by Löwdin's method, and our own script averages over energy, so counts and shares are approximate.", "A shell's centre is the mean energy of the middle 80% of its filled states, over all its element's atoms, and its marks are the means around their 10% and 90% points. Its count includes its share of the bonds, so a formally empty shell has one too.", "Energies are from the Fermi level, and states are counted down to −12 eV, or −17 for Rb 4p, Pb 6s, Pb 6p and Br 4p. A shell may have gaps between its marks, so its centre is a mean and needn't be a level. Weight in a distant band can pull a mark far out, and the centre too.", "The U lowers the filled states of the shell that it acts on and raises the empty ones, so these figures depend on its size.", "Densities of states are of both spins, and are converged to about 5%, except beside narrow peaks and in dips. Those at the Fermi level are averaged over about 0.1 eV, so beside a steep edge they take in its tail.", "The empty d shell of Rb isn't projected on, though those of Ca, Sr and Ba are. So the other atoms' figures take in part of that weight, and can read up to about a fifth higher than they would beside one of those three.", "The rest of the states lies in shells that aren't named, such as most elements' outer s, or in no orbital, as between the atoms. Most metals' empty p shells aren't projected on, so their neighbours' counts and shares take in part of that weight.", "These states are calculated without spin–orbit coupling, which would split Br 4p, Pb 6p and Rb 4p.", "The remaining notes are on the crystal's structure and ground state.", "r²SCAN+U+rVV10 can choose the wrong magnetic order, or give one to a crystal that really has none."], "caution": "The crystal's structure or ground state is in some doubt; see the notes after the results.", "structure": {"cell": {"a": 6.767, "c": 28.686}, "sites": [["Rb", "3a", 0, 0, 0], ["Pb", "3b", 0, 0, 0.5], ["Co", "6c", 0, 0, 0.2518], ["Br", "6c", 0, 0, 0.3337], ["Br", "18f", 0.0182, 0.3629, 0.5585]], "relaxed_in": "r²SCAN+U+rVV10 (U = 2.3 eV on Co)", "starting_structure": "a calculated one from the Alexandria database"}, "values": {"filled_shells": {"Rb 4p": {"electrons_per_atom": 6.0, "centre_eV": -9.63, "lower_mark_eV": -9.7, "upper_mark_eV": -9.6}, "Pb 6s": {"electrons_per_atom": 1.8, "centre_eV": -6.84, "lower_mark_eV": -8.7, "upper_mark_eV": -0.9}, "Pb 6p": {"electrons_per_atom": 1.5, "centre_eV": null, "lower_mark_eV": null, "upper_mark_eV": -1.6}, "Co 3d": {"electrons_per_atom": 7.3, "centre_eV": -3.43, "lower_mark_eV": -5.0, "upper_mark_eV": -0.9}, "Br 4p": {"electrons_per_atom": 5.5, "centre_eV": -1.73, "lower_mark_eV": -3.6, "upper_mark_eV": -0.4}}, "states_at_the_fermi_level_per_eV_per_atom": 0.61, "mean_states_per_eV_per_atom_in_ranges_from_the_fermi_level": {"−1.5 to 0 eV": 1.3, "−0.3 to 0 eV": 0.91, "0 to 0.3 eV": 0.28, "0 to 1.5 eV": 0.056}, "shares_at_the_fermi_level_percent": {"Br 4p": 78, "Co 3d": 11, "Pb 6s": 10, "the rest": 1}, "states_at_the_fermi_level_per_eV_per_atom_of_its_element": {"Pb 6s": 0.71, "Pb 6p": 0.006, "Co 3d": 0.41, "Br 4p": 0.72}}, "ground_state": {"method": "r²SCAN+U+rVV10", "program": "our DFT code", "energy_above_hull_meV_per_atom": 97, "magnetic_order": "antiferromagnetic", "kind_of_order_is_decided_in_this_method": false}, "notes_on_the_results": {"notes": ["Part of Pb 6p lies far down, among the s bands, which pull its lower mark down to −14.3 eV, and can pull its centre too, which comes out at −4.60 eV, so neither is given as a value.", "Within 1.5 eV of the Fermi level the density of states, per eV and atom and averaged over about 0.1 eV, is highest (1.74) at −0.95 eV. It stays above half of that from −2.78 to −0.12 eV, which reaches beyond those 1.5 eV. Within 1.5 eV of the Fermi level it is lowest (0.000) at +1.40 eV.", "The remaining notes are on the crystal's structure and ground state.", "The magnetic order is undecided, since the lowest states are too close to rank with confidence.", "The electrons with a U may settle in several states, and this is the lowest that a search found in this cell.", "The ground state's Fermi level lies about 0.1 eV below a gap of about 2.6 eV, with 2 holes between them for every 24 atoms.", "The crystal comes out as a metal with its U, which suits insulators: a U favours moments, and an order of charges or orbitals that would open a gap can be missed."]}, "run_times": {"this_property": ["Our DFT code, r²SCAN+U+rVV10 single point with density of states (24 atoms, 96 k-points, 420-point k-mesh for the density of states, spin-polarised): 8.1 min on 16 vCPUs (Intel Xeon)."]}}